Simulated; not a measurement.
{"formula": "Ag2CuPSe4", "space_group": "I-4", "property": "surface energy and band edges", "of": {"face": "(1 1 0)", "terminations": ["Se, with AgP at 0.14 Å beneath it as cut", "Se, with AgCu at 0.26 Å beneath it as cut"]}, "method": {"name": "r²SCAN on a slab, with HSE06 for the band edges that are marked so", "program": "dft", "known_error": "In our tests on ten faces, ionisation energies were on average 0.4 eV off in HSE06 and 0.8 in r²SCAN, and up to 1.1 and 1.7 too low (MgO), and seven faces' affinities 0.3 and 0.4 eV off on average, and up to 0.9 and 1.2; the surface energy is untested."}, "notes": ["The band edges given are the crystal's own.", "Broken P–Se bonds may be left dangling, and a face that rebonds can have a far lower energy and other band edges.", "The surface stress is rough: in our test on one face of a metal, it went from 0.8 to 1.9 N/m with the mesh and the thickness.", "The cut breaks 4.5 Ag–Se (2.63 to 2.70 Å), 2.3 Cu–Se (2.39 Å) and 2.3 P–Se (2.25 Å) bonds per nm², for the two new faces together.", "The slab's two sides differ, so its energy and stress are their means, and any pair of numbers is in the order of the terminations.", "The slab is bare and stoichiometric. A learned potential (PET-OMat) chose its cut and starting positions, from which r²SCAN relaxed it, with its middle held. A reconstruction may have been missed.", "The remaining notes are on the crystal's structure and ground state.", "r²SCAN puts Cu's and Ag's filled d levels too high, so such a compound's gap is typically 0.6 to 1.1 eV too narrow, and can close."], "caution": "Some of these results are doubtful; see the notes after them.", "structure": {"cell": {"a": 5.94, "c": 10.575}, "sites": [["Ag", "2a", 0, 0, 0], ["Ag", "2c", 0, 0.5, 0.25], ["Cu", "2b", 0, 0, 0.5], ["P", "2d", 0, 0.5, 0.75], ["Se", "8g", 0.202, 0.2648, 0.6273]], "relaxed_in": "r²SCAN", "starting_structure": "a calculated one from the Alexandria database", "slab": {"atoms": 40, "thickness_A": 21.0, "surface_cell": {"a": 6.75, "b": 6.75, "gamma": 103.1}}}, "values": {"mean_surface_energy_J_per_m2": 0.38, "ionisation_energy_eV": [5.83, 6.01], "electron_affinity_eV": [5.2, 5.38], "ionisation_energy_hse06_eV": [6.14, 6.46], "electron_affinity_hse06_eV": [4.86, 5.18], "work_function_eV": [5.61, 5.79], "mean_tensile_surface_stress_averaged_over_directions_N_per_m": 1.0, "outer_atoms_move_out_from_slab_middle_A": [{"Se": 0.17}, {"Se": 0.37}]}, "ground_state": {"method": "r²SCAN", "program": "dft", "energy_above_hull_meV_per_atom": 13, "magnetic_order": "none"}, "notes_on_the_results": {"notes": ["Relaxing forms new Ag–Ag bonds of 2.87 Å.", "It moves Ag atoms by up to 1.0 Å, so the values are of a face that has rearranged, and may no longer end as it was cut.", "The slab has no gap, because its faces have states of their own or charge passes between them. Moments or a larger reconstruction could open a gap and lower the energy.", "HSE06 was run on a mesh that is coarse for a slab with no gap, so its band edges are less sure.", "Another cut of this face, which the learned potential puts about as low or lower, wasn't calculated to the end or failed a check."]}, "run_times": {"this_property": ["The learned potential PET-OMat, first guess at the structure, which DFT may not use (8 atoms): 12 s on 4 vCPUs (AMD EPYC).", "The learned potential PET-OMat, screening and relaxations of candidate slabs, 3 runs (at most 128 atoms): from 69 s (1 face) to 5.9 min (14 faces) on 16 vCPUs, summing to 8.7 min.", "r²SCAN single point, 15 runs: from 23 s (24 atoms, 25 k-points, cell with vacuum) to 3.2 min (40 atoms, 64 k-points, cell with vacuum) on 16 vCPUs, summing to 23 min.", "r²SCAN single point, 6 runs: from 44 s (8 atoms, 175 k-points) to 77 s (24 atoms, 9 k-points, cell with vacuum) on 4 vCPUs (Intel Xeon), summing to 6.3 min.", "r²SCAN relaxation in a fixed cell, 7 runs (cell with vacuum): from 37 s (32 atoms, 16 k-points, 5 steps) to 3.7 min (40 atoms, 36 k-points, 6 steps) on 16 vCPUs, summing to 13 min.", "r²SCAN single point with band energies (32 atoms, 25 k-points, bands at 38 k-points, cell with vacuum): 85 s on 16 vCPUs (Intel Xeon).", "r²SCAN single point with band energies, 2 runs (8 atoms, bands at 1 k-point): 12 s (75 k-points) and 17 s (5×5×5 k-mesh) on 4 vCPUs (Intel Xeon).", "HSE06 single point with band energies (8 atoms, 75 k-points, bands at 2 k-points): 37 s on 16 vCPUs (Intel Xeon).", "HSE06 single point, 2 runs (24 atoms, 9 k-points, cell with vacuum): 1.9 to 2.2 min each on 16 vCPUs (Intel Xeon).", "Together these used 14 vCPU-hours.", "These runs were for 5 cuts of its faces together."]}}